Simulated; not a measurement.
{"formula": "RbLiMoO4", "space_group": "Cc", "property": "second-order optical susceptibility", "method": {"name": "r²SCAN perturbation theory to third order, for the electrons at low frequency with the ions held", "program": "The DFT code, with our own scripts for the figures over directions", "known_error": "In our tests on 17 crystals with gaps over 1.5 eV in r²SCAN, a main entry was typically 15% from the one measured with infrared light and at worst 3 times it, in NaNO₂, and small entries were far rougher."}, "notes": ["The response has local fields but no excitons, and keeps r²SCAN's own gap, which is about 5.0 eV on its k-mesh, though a mesh can miss the band edges.", "d is half of χ⁽²⁾, in Voigt's notation with x along a, y along b and z normal to both. Symmetry, and Kleinman's at low frequency, gives the entries that aren't listed, and all change sign in the inverted crystal.", "A powder's d is Kurtz and Perry's root mean square over orientations, which ignores phase matching. The largest d is a size, without its sign.", "Miller's ratio is the powder's d over the cube of the mean linear susceptibility.", "The remaining notes are on the crystal's structure and ground state.", "In a wide-gap oxide of Ti, V, Nb, Ta, Mo or W, the gap in r²SCAN is typically 0 to 15% below the measured edge of absorption, by our tests."], "values": {"powder_d_pm_per_V": 1.13, "largest_d_with_pump_and_harmonic_polarised_alike_pm_per_V": 1.81, "light_polarised_for_that_d": "at θ = 15° from z and φ = 180° from x", "d_pm_per_V": {"d33": -1.45, "d12": -1.08, "d13": 0.9, "d31": 0.76, "d32": 0.52, "d11": 0.27}, "refractive_indices_for_light_polarised": {"at θ = 78° from z and φ = 180° from x": 1.587, "along b": 1.592, "at θ = 12° from z and φ = 0° from x": 1.593}, "miller_ratio_pm_per_V": 0.315}, "structure": {"cell": {"a": 9.717, "b": 5.668, "c": 10.034, "beta": 111.07}, "sites": [["Rb", "4a", 0, 0.2187, 0], ["Li", "4a", 0.1194, 0.2407, 0.3708], ["Mo", "4a", 0.2444, 0.2499, 0.7468], ["O", "4a", 0.1152, 0.0594, 0.7783], ["O", "4a", 0.2022, 0.4546, 0.2739], ["O", "4a", 0.236, 0.2118, 0.5693], ["O", "4a", 0.4243, 0.1851, 0.8661]], "relaxed_in": "r²SCAN", "starting_structure": "a calculated one from the Materials Project"}, "ground_state": {"method": "r²SCAN", "program": "dft", "energy_above_hull_meV_per_atom": 0, "magnetic_order": "none"}, "run_times": {"this_property": ["r²SCAN DFPT Raman tensors and χ⁽²⁾ with their ground state (14 atoms, 18 k-points, 32-point k-mesh for the density and further k-points of its own for the field's response): 34 s on 16 vCPUs (AMD EPYC)."]}}